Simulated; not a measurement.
{"series": "Capture at the (-1/-2) level of Si_Al in α-Al₂O₃, alone and with a neighbouring defect", "what_changes": "the neighbour", "about": "These values are gathered from the members' own records, and the series may have further members that aren't given here. A pair of members is compared in the methods that have both. The methods disagree on it if two put it in opposite orders, each by more than any stated margin, and it's otherwise too close to tell if one is within that margin. Signs are counted likewise. A percentage is null where the mean size is within the margin. Agreement between methods doesn't show that they're right.", "quantities": [{"quantity": "the level above the valence band, in eV", "methods_and_checks": ["DFT, in supercells of 120 to 224 sites, with the screened hybrid HSE06, r²SCAN with 1/ε∞ of exact exchange (DD-r²SCAN), the middle-range hybrid HISS and plain r²SCAN. Each has its own band edges and its own curves, along the line between the two charges' minima. A small v is a vacancy. HSE06's levels passed their lab check, missing 55 measured ones, mostly in Si, Ge and GaN, by 0.13 eV on average (10% of the gap), while HISS's and r²SCAN's failed it. HSE06's differences within a host missed by 0.14 eV, nearly their own mean size, its only three in oxides were about 0.4 eV too shallow, and no gate oxide or silicon nitride was checked."], "members": [{"member": "Si_Al", "note": "Its own record has further notes. In Si_Al(-1), Si has left its site.", "HSE06": 7.74, "DD-r²SCAN": 8.8, "HISS": 8.47, "r²SCAN": 6.87}, {"member": "Si_Al–v_Al", "note": "Its own record has further notes.", "HSE06": 1.64, "DD-r²SCAN": 2.73, "HISS": 2.18, "r²SCAN": 1.01}, {"member": "Si_Al–v_O", "note": "Its own record has further notes. In Si_Al–v_O(-1), Si has left its site.", "HSE06": 6.88, "DD-r²SCAN": 7.89, "HISS": 7.57, "r²SCAN": 6.02}, {"member": "C_Al–Si_Al", "note": "Its own record has further notes. In C_Al–Si_Al(-1), Si has left its site. In C_Al–Si_Al(-2), C has left its site.", "HSE06": 5.72, "DD-r²SCAN": 6.95, "HISS": 6.54, "r²SCAN": 4.85}, {"member": "C_O–Si_Al", "note": "-2 is never the stable charge.", "HSE06": 7.91, "DD-r²SCAN": 8.88, "HISS": 8.57, "r²SCAN": 7.04}, {"member": "Si_Al–Si_Al", "note": "-1 is never the stable charge. Its own record has further notes. In Si_Al–Si_Al(-1), Si has left its site. In Si_Al–Si_Al(-2), Si has left its site.", "HSE06": 6.25, "DD-r²SCAN": 7.57, "HISS": 7.06, "r²SCAN": 5.61}, {"member": "La_Al–Si_Al", "note": "-2 is never the stable charge. Its own record has further notes. In La_Al–Si_Al(-1), Si has left its site. In La_Al–Si_Al(-2), Si has left its site.", "HSE06": 7.61, "DD-r²SCAN": 8.69, "HISS": 8.37, "r²SCAN": 6.73}, {"member": "Hf_Al–Si_Al", "note": "-1 is never the stable charge. Its own record has further notes.", "HSE06": 6.95, "DD-r²SCAN": 8.21, "HISS": 7.67, "r²SCAN": 6.31}], "agreement": {"margin": 0.03, "all methods": {"on_each_member's_sign": {"agree": 8, "disagree": 0}, "on_each_pair's_order": {"agree": 28, "disagree": 0}}, "DD-r²SCAN against HSE06": {"on_each_member's_sign": {"agree": 8, "disagree": 0}, "on_each_pair's_order": {"agree": 28, "disagree": 0}, "mean_difference": 1.13, "mean_absolute_difference_as_percent_of_the_mean_size": 17.8, "mean_absolute_difference_in_changes_between_members_as_percent_of_their_mean_size": 7.3}, "HISS against HSE06": {"on_each_member's_sign": {"agree": 8, "disagree": 0}, "on_each_pair's_order": {"agree": 28, "disagree": 0}, "mean_difference": 0.716, "mean_absolute_difference_as_percent_of_the_mean_size": 11.3, "mean_absolute_difference_in_changes_between_members_as_percent_of_their_mean_size": 5.0}, "r²SCAN against HSE06": {"on_each_member's_sign": {"agree": 8, "disagree": 0}, "on_each_pair's_order": {"agree": 28, "disagree": 0}, "mean_difference": -0.783, "mean_absolute_difference_as_percent_of_the_mean_size": 12.3, "mean_absolute_difference_in_changes_between_members_as_percent_of_their_mean_size": 6.2}}}, {"quantity": "the mean of the two charges' relaxation energies, in eV", "methods_and_checks": ["DFT, in supercells of 120 to 224 sites, with the screened hybrid HSE06, r²SCAN with 1/ε∞ of exact exchange (DD-r²SCAN), the middle-range hybrid HISS and plain r²SCAN. Each has its own band edges and its own curves, along the line between the two charges' minima. A small v is a vacancy. These missed their lab check: 20 in HSE06, mostly in GaN, were too large by 0.17 eV on average (53% of their mean), as an offset and not a factor, though changes within a host were good to 28%."], "members": [{"member": "Si_Al", "note": "Its own record has further notes. In Si_Al(-1), Si has left its site. HSE06's, DD-r²SCAN's, HISS's and r²SCAN's rest on an extended curve.", "HSE06": 2.49, "DD-r²SCAN": 2.7, "HISS": 2.73, "r²SCAN": 2.36}, {"member": "Si_Al–v_Al", "note": "Its own record has further notes.", "HSE06": 1.32, "DD-r²SCAN": 1.65, "HISS": 1.64, "r²SCAN": 0.78}, {"member": "Si_Al–v_O", "note": "Its own record has further notes. In Si_Al–v_O(-1), Si has left its site.", "HSE06": 1.64, "DD-r²SCAN": 1.78, "HISS": 1.79, "r²SCAN": 1.59}, {"member": "C_Al–Si_Al", "note": "Its own record has further notes. In C_Al–Si_Al(-1), Si has left its site. In C_Al–Si_Al(-2), C has left its site.", "HSE06": 2.52, "DD-r²SCAN": 2.61, "HISS": 2.63, "r²SCAN": 2.46}, {"member": "C_O–Si_Al", "note": "-2 is never the stable charge. HSE06's, DD-r²SCAN's, HISS's and r²SCAN's rest on an extended curve.", "HSE06": 2.26, "DD-r²SCAN": 2.48, "HISS": 2.48, "r²SCAN": 2.13}, {"member": "Si_Al–Si_Al", "note": "-1 is never the stable charge. Its own record has further notes. In Si_Al–Si_Al(-1), Si has left its site. In Si_Al–Si_Al(-2), Si has left its site.", "HSE06": 2.09, "DD-r²SCAN": 2.27, "HISS": 2.31, "r²SCAN": 2.06}, {"member": "La_Al–Si_Al", "note": "-2 is never the stable charge. Its own record has further notes. In La_Al–Si_Al(-1), Si has left its site. In La_Al–Si_Al(-2), Si has left its site. HSE06's, DD-r²SCAN's, HISS's and r²SCAN's rest on an extended curve.", "HSE06": 2.72, "DD-r²SCAN": 2.9, "HISS": 2.91, "r²SCAN": 2.59}, {"member": "Hf_Al–Si_Al", "note": "-1 is never the stable charge. Its own record has further notes. r²SCAN's rests on an extended curve.", "HSE06": 2.26, "DD-r²SCAN": 2.54, "HISS": 2.56, "r²SCAN": 2.23}], "agreement": {"margin": 0.03, "all methods": {"on_each_member's_sign": {"agree": 8, "disagree": 0}, "on_each_pair's_order": {"agree": 26, "disagree": 1, "too_close_to_tell": 1}}, "DD-r²SCAN against HSE06": {"on_each_member's_sign": {"agree": 8, "disagree": 0}, "on_each_pair's_order": {"agree": 26, "disagree": 0, "too_close_to_tell": 2}, "mean_difference": 0.204, "mean_absolute_difference_as_percent_of_the_mean_size": 9.4, "mean_absolute_difference_in_changes_between_members_as_percent_of_their_mean_size": 16.4}, "HISS against HSE06": {"on_each_member's_sign": {"agree": 8, "disagree": 0}, "on_each_pair's_order": {"agree": 26, "disagree": 0, "too_close_to_tell": 2}, "mean_difference": 0.219, "mean_absolute_difference_as_percent_of_the_mean_size": 10.1, "mean_absolute_difference_in_changes_between_members_as_percent_of_their_mean_size": 15.4}, "r²SCAN against HSE06": {"on_each_member's_sign": {"agree": 8, "disagree": 0}, "on_each_pair's_order": {"agree": 26, "disagree": 0, "too_close_to_tell": 2}, "mean_difference": -0.138, "mean_absolute_difference_as_percent_of_the_mean_size": 6.4, "mean_absolute_difference_in_changes_between_members_as_percent_of_their_mean_size": 28.4}}}, {"quantity": "the classical barrier to capturing an electron, in eV, where the level is in the gap and the curves give one under 2.5", "methods_and_checks": ["DFT, in supercells of 120 to 224 sites, with the screened hybrid HSE06, r²SCAN with 1/ε∞ of exact exchange (DD-r²SCAN), the middle-range hybrid HISS and plain r²SCAN. Each has its own band edges and its own curves, along the line between the two charges' minima. A small v is a vacancy. These missed their lab check: half of 16 in HSE06 were 0.12 to 2.3 eV where the measured activation energy is under 0.09, so a high one doesn't show that the real capture is slow."], "members": [{"member": "Si_Al", "note": "Its own record has further notes. In Si_Al(-1), Si has left its site. HSE06's and r²SCAN's rest on an extended curve."}, {"member": "Si_Al–v_Al", "note": "Its own record has further notes. HSE06's is over 2.5."}, {"member": "Si_Al–v_O", "note": "Its own record has further notes. In Si_Al–v_O(-1), Si has left its site.", "HSE06": 0.03, "DD-r²SCAN": 0.05, "HISS": 0.0, "r²SCAN": 0.04}, {"member": "C_Al–Si_Al", "note": "Its own record has further notes. In C_Al–Si_Al(-1), Si has left its site. In C_Al–Si_Al(-2), C has left its site.", "HSE06": 0.0, "r²SCAN": 0.0}, {"member": "C_O–Si_Al", "note": "-2 is never the stable charge. HSE06's rests on an extended curve."}, {"member": "Si_Al–Si_Al", "note": "-1 is never the stable charge. Its own record has further notes. In Si_Al–Si_Al(-1), Si has left its site. In Si_Al–Si_Al(-2), Si has left its site.", "HSE06": 0.01, "DD-r²SCAN": 0.01, "HISS": 0.0, "r²SCAN": 0.04}, {"member": "La_Al–Si_Al", "note": "-2 is never the stable charge. Its own record has further notes. In La_Al–Si_Al(-1), Si has left its site. In La_Al–Si_Al(-2), Si has left its site. HSE06's and r²SCAN's rest on an extended curve."}, {"member": "Hf_Al–Si_Al", "note": "-1 is never the stable charge. Its own record has further notes.", "DD-r²SCAN": 0.05}]}, {"quantity": "the classical barrier to capturing a hole, in eV, where the level is in the gap and the curves give one under 2.5", "methods_and_checks": ["DFT, in supercells of 120 to 224 sites, with the screened hybrid HSE06, r²SCAN with 1/ε∞ of exact exchange (DD-r²SCAN), the middle-range hybrid HISS and plain r²SCAN. Each has its own band edges and its own curves, along the line between the two charges' minima. A small v is a vacancy. These missed their lab check: half of 16 in HSE06 were 0.12 to 2.3 eV where the measured activation energy is under 0.09, so a high one doesn't show that the real capture is slow."], "members": [{"member": "Si_Al", "note": "Its own record has further notes. In Si_Al(-1), Si has left its site. HSE06's is over 2.5."}, {"member": "Si_Al–v_Al", "note": "Its own record has further notes. HSE06's, DD-r²SCAN's, HISS's and r²SCAN's rest on an extended curve.", "HSE06": 0.05, "HISS": 0.08, "r²SCAN": 0.05}, {"member": "Si_Al–v_O", "note": "Its own record has further notes. In Si_Al–v_O(-1), Si has left its site. HSE06's is over 2.5."}, {"member": "C_Al–Si_Al", "note": "Its own record has further notes. In C_Al–Si_Al(-1), Si has left its site. In C_Al–Si_Al(-2), C has left its site. HSE06's is not found, as too few points count. r²SCAN's rests on an extended curve."}, {"member": "C_O–Si_Al", "note": "-2 is never the stable charge. HSE06's is over 2.5."}, {"member": "Si_Al–Si_Al", "note": "-1 is never the stable charge. Its own record has further notes. In Si_Al–Si_Al(-1), Si has left its site. In Si_Al–Si_Al(-2), Si has left its site. HSE06's is over 2.5. r²SCAN's rests on an extended curve."}, {"member": "La_Al–Si_Al", "note": "-2 is never the stable charge. Its own record has further notes. In La_Al–Si_Al(-1), Si has left its site. In La_Al–Si_Al(-2), Si has left its site. HSE06's is over 2.5."}, {"member": "Hf_Al–Si_Al", "note": "-1 is never the stable charge. Its own record has further notes. HSE06's is over 2.5."}]}]}